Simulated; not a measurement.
{"formula": "Cu2B2Se3S", "space_group": "C2", "property": "band gap under pressure", "method": {"name": "r²SCAN, from cells of slightly less and more volume with the shape and atoms relaxed, at 0 K", "program": "dft", "known_error": "In our tests of r²SCAN on nine mostly stiff crystals without moments, the gap's dE/d ln V was on average 1.0 eV from the measured one and its dE/dP 7 meV per GPa, though a soft crystal's error per GPa can be many times that."}, "notes": ["The remaining notes are on the crystal's structure and ground state.", "r²SCAN puts Cu's and Ag's filled d levels too high, so such a compound's gap is typically 0.6 to 1.1 eV too narrow, and can close."], "values": {"gap_slope_with_pressure_meV_per_GPa": -19.5, "gap_slope_with_log_volume_eV": 2.01, "least_direct_gap_slope_with_log_volume_eV": 2.01, "hydrostatic_bulk_modulus_GPa": 103}, "structure": {"cell": {"a": 10.737, "b": 5.263, "c": 5.166, "beta": 117.81}, "sites": [["Cu", "4c", 0.1166, 0, 0.8531], ["B", "4c", 0.1214, 0.4779, 0.3818], ["Se", "2a", 0, 0.6847, 0], ["Se", "4c", 0.2494, 0.233, 0.2929], ["S", "2b", 0, 0.29, 0.5]], "relaxed_in": "r²SCAN", "starting_structure": "a calculated one from the Open Quantum Materials Database"}, "ground_state": {"method": "r²SCAN", "program": "dft", "energy_above_hull_meV_per_atom": 43, "band_gap_eV": 1.66, "magnetic_order": "none"}, "notes_on_the_results": {"notes": ["With 2% less and more volume (steps of 0.02 in ln V), and the shape and atoms relaxed, the pressure changes by +2.16 and −1.97 GPa, which is a bulk modulus of 103 GPa. Each 1% of volume changes a by 0.33%, b by 0.31% and c by 0.35%, and the angles too.", "The r²SCAN gap changes by −41 meV when squeezed and by +40 meV when stretched, so dE/d ln V is 2.01 eV and dE/dP is −19.5 meV per GPa.", "The gap stays direct, so the least direct gap has nearly the same slope."]}, "run_times": {"this_property": ["r²SCAN relaxation in a fixed cell, 7 runs (8 atoms, 288 k-points): from 8 s (2 steps) to 22 s (5 steps) on 16 vCPUs (AMD EPYC), summing to 1.9 min.", "r²SCAN single point with band energies, 3 runs (8 atoms): from 14 s (72 k-points, bands at 42 k-points) to 17 s (72 k-points, bands at 78 k-points) on 4 vCPUs (AMD EPYC), summing to 48 s.", "Together these used 34 vCPU-minutes."]}}